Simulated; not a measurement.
{"formula": "Sc2BiSb", "space_group": "P6_3/mmc", "property": "band gap", "method": {"name": "HSE06, without phonons or spin–orbit coupling, but for the values that name the coupling", "program": "dft", "known_error": "In our tests HSE06 closed several narrow gaps, of up to 0.3 eV, and an optical one of 0.75 eV. A zero can also be false where the real crystal has a lower symmetry."}, "values": {"band_gap_eV": 0.0, "band_gap_with_spin_orbit_eV": 0.0}, "structure": {"cell": {"a": 4.19, "c": 13.775}, "sites": [["Sc", "4f", "1/3", "2/3", 0.6197], ["Bi", "2c", "1/3", "2/3", 0.25], ["Sb", "2a", 0, 0, 0]], "relaxed_in": "r²SCAN+rVV10", "starting_structure": "a guess, made by putting other elements into another crystal's structure, and relaxing or resizing it with learned potentials"}, "ground_state": {"method": "r²SCAN+rVV10", "program": "dft", "energy_above_hull_meV_per_atom": 0, "band_gap_eV": 0.0, "band_gap_with_spin_orbit_eV": 0.0, "magnetic_order": "none"}, "notes_on_the_results": {"notes": ["When HSE06 is made self-consistent with spin–orbit coupling, there is still no gap.", "The remaining notes are on the crystal's structure and ground state.", "An estimate puts this formula's other structure higher. It rests on a stored DFT result in the DFT code's r²SCAN, shifted by a fit to the scale of the DFT code's r²SCAN+rVV10. Only the shift depends on a structure that a learned potential relaxed."]}, "run_times": {"this_property": ["HSE06 single point with band energies (8 atoms, 98 k-points, bands at 3 k-points): 28 s on 16 vCPUs (AMD EPYC).", "r²SCAN+SOC single point with band energies (8 atoms, 192 k-points, with a search for the band edges over many further k-points): 10 s on 16 vCPUs (AMD EPYC).", "HSE06+SOC single point with band energies (8 atoms, 98 k-points, bands at 2 k-points): 2.9 min on 32 vCPUs (AMD EPYC).", "r²SCAN single point, 2 runs (8 atoms): 7 s (72 k-points) and 14 s (576 k-points) on 4 vCPUs (AMD EPYC).", "r²SCAN single point with band energies (8 atoms, 300 k-points, bands at 108 k-points): 17 s on 4 vCPUs (AMD EPYC).", "Together these used 1.7 vCPU-hours."]}}